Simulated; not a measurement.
{"series": "RuCl2(CO)3* + H* → RuCl(CO)3* + HCl* on CsCl-type RuSi(110)", "what_changes": "the layer that covers the face", "about": "These values are gathered from the members' own records, and the series may have further members that aren't given here. A pair of members is compared in the methods that have both. The methods disagree on it if two put it in opposite orders, each by more than any stated margin, and it's otherwise too close to tell if one is within that margin. Signs are counted likewise. A percentage is null where the mean size is within the margin. Agreement between methods doesn't show that they're right.", "quantities": [{"quantity": "the top above the reactants, in eV", "methods_and_checks": ["Plane-wave PAW DFT. rev-vdW-DF2 made the structures and vibrations, from starts that learned potentials proposed, and r²SCAN+rVV10, optB88-vdW and RPBE are single points on those structures. optB88-vdW is close kin to rev-vdW-DF2, so their agreement shows little. RPBE has no dispersion, so it binds large fragments too weakly, to the slab and to each other. A star marks what is adsorbed. Energies are electronic, with no zero-point energy unless they say so. PET-MAD ran with D3 dispersion. A covered cell keeps its whole layer, and no barrier to getting through that is counted. Against 15 barriers of small molecules on Ru, Rh, Ir and NiAl, derived from measurements (three are those of functionals that match molecular beams, one of them RPBE), the mean absolute error was 0.41 eV (46% of the mean size) in rev-vdW-DF2, 0.50 (55%) in r²SCAN+rVV10, 0.35 (39%) in optB88-vdW and 0.16 (18%) in RPBE. On average rev-vdW-DF2 put the 7 from the gas 0.56 eV (77%) too low, the 5 splittings on the surface 0.29 eV (31%) too low and the 3 recombinations 0.28 eV (22%) too high. In rev-vdW-DF2, 29 differences between them of over 0.2 eV (0.87 on average) were 58% off, and 86% had the right sign. So rev-vdW-DF2 missed our pass mark (0.2 eV and 25%, with differences under 50% off and 85% right in sign). RPBE met it. Trends between faces are barely tested. No measured case had a halogen, a precursor or a large ligand, or was on Mo or a silicide. That check is of clean faces. Among spectators only two values were checked, water's binding among O on Ru and CO's barrier to burning among O on Rh (with 0.44 of a layer, against the measured 0.5), and the mean absolute error was 0.18 eV (20% of the mean size) in rev-vdW-DF2, 0.33 (37%) in r²SCAN+rVV10, 0.18 (21%) in optB88-vdW and 0.27 (30%) in RPBE. These are too few for a pass."], "members": [{"member": "none", "rev-vdW-DF2": 1.0, "r²SCAN+rVV10": 1.13, "optB88-vdW": 1.0, "RPBE": 0.9}, {"member": "H*, 10 in the cell, or 10.3 a nm²", "note": "Its own record lists doubts.", "rev-vdW-DF2": 1.35, "r²SCAN+rVV10": 1.61, "optB88-vdW": 1.22, "RPBE": 1.08}], "agreement": {"margin": 0.05, "all methods but RPBE": {"on_each_member's_sign": {"agree": 2, "disagree": 0}, "on_each_pair's_order": {"agree": 1, "disagree": 0}}, "all methods": {"on_each_member's_sign": {"agree": 2, "disagree": 0}, "on_each_pair's_order": {"agree": 1, "disagree": 0}}, "r²SCAN+rVV10 against rev-vdW-DF2": {"on_each_member's_sign": {"agree": 2, "disagree": 0}, "on_each_pair's_order": {"agree": 1, "disagree": 0}, "mean_difference": 0.195, "mean_absolute_difference_as_percent_of_the_mean_size": 16.6, "mean_absolute_difference_in_changes_between_members_as_percent_of_their_mean_size": 37.1}, "optB88-vdW against rev-vdW-DF2": {"on_each_member's_sign": {"agree": 2, "disagree": 0}, "on_each_pair's_order": {"agree": 1, "disagree": 0}, "mean_difference": -0.065, "mean_absolute_difference_as_percent_of_the_mean_size": 5.5, "mean_absolute_difference_in_changes_between_members_as_percent_of_their_mean_size": 37.1}, "RPBE against rev-vdW-DF2": {"on_each_member's_sign": {"agree": 2, "disagree": 0}, "on_each_pair's_order": {"agree": 1, "disagree": 0}, "mean_difference": -0.185, "mean_absolute_difference_as_percent_of_the_mean_size": 15.7, "mean_absolute_difference_in_changes_between_members_as_percent_of_their_mean_size": 48.6}}}]}